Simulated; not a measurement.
{"material": "amorphous Si₆₅Al₂₁B₁₄ oxynitride with 53% N", "family": "silicate glasses and oxynitrides", "design": {"base": "Si", "second": "B", "second_percent": 14, "third": "Al", "third_percent": 21, "fourth": null, "fourth_percent": 0, "nitrogen": 53}, "nominal_atomic_percent": {"Al": 8.6, "B": 5.73, "N": 31.3, "O": 27.76, "Si": 26.61}, "method": "One cell of this glass, which learned potentials quenched from the melt and DFT then relaxed. One cell's values scatter about the glass's. Springs kept the hot anions from pairing. So fast a quench leaves more disorder than a real glass has, and the composition may really crystallise or unmix. VASP then calculated the cells in r²SCAN+rVV10 at one k-point, without spin. A cell counts as relaxed if no force is over 0.15 eV/Å. A learned potential proposes how the ions follow a strain or a field, and directions in which it slides are pinned. That can leave one cell's modulus a fifth too high. The moduli are Voigt's averages, an upper bound. Neighbours are counted within 1.32 times the cation's usual distance to its three nearest anions, and their means are over the cations. The mean bond length averages each kind of bond's median. The formation energy is from the elements' crystals and molecules, whose runs had their own cutoff and k-meshes, with no correction. The electrons' responses are plain r²SCAN's. The spectrum is of independent electrons on a finer mesh, with the empty bands raised by HSE06's shift. Tauc's line is fitted where α is 30,000 to 200,000 per cm, and no gap is given where it ends well below the cells' lowest transitions. The index is at 633 nm, from ε∞ in a finite field, with that spectrum's dispersion.", "check_against_measurements": {"summary": "Against measurements on dense films and bulk glasses of oxides and oxynitrides, this method's mean error, and its root-mean-square error in a change, were: density 1% low and 5% (45 cases); Young's modulus 18% low and 21% (29 cases); index 1% high and 3% (34 cases); dielectric constant κ 3% low and 37% (76 cases); Tauc gap 13% low and 23% (31 cases, and 1 with no value). Over amorphous materials of all sorts, they were 1% high and 2% for 50 bond lengths, and 1% high and 13% for 53 coordination numbers. No formation energy or thermal conductivity was compared.", "properties": {"density": {"bar": "met", "least_change_taken_as_resolved": "12%"}, "Young's modulus": {"bar": "missed, with an error in a change of 21% (23% among films), against a bar of 11% and 64% for predicting no change", "least_change_taken_as_resolved": "26%"}, "refractive index": {"bar": "missed, with an error in a change of 4.1% among films, against a bar of 3.5% and 19% for predicting no change", "least_change_taken_as_resolved": "7%"}, "dielectric constant κ": {"bar": "missed, with an error in a change of 37% (45% among films), against a bar of 15% and 90% for predicting no change", "least_change_taken_as_resolved": "45%"}, "Tauc gap": {"bar": "missed, with an error in a change of 23%, against a bar of 9% and 39% for predicting no change", "least_change_taken_as_resolved": "26%"}, "mean bond length": {"bar": "missed, with an error in a change of 2.7% among films, against a bar of 2% and 22% for predicting no change", "least_change_taken_as_resolved": "4%"}, "mean coordination number": {"bar": "missed, with an error in a change of 13% (15% among films), against a bar of 10% and 69% for predicting no change", "least_change_taken_as_resolved": "17%"}}}, "atoms_in_the_cell": {"Al": 9, "B": 5, "N": 32, "O": 29, "Si": 28}, "density_g_per_cm3": 2.832, "youngs_modulus_gpa": 170.206, "mean_coordination": 4.0, "mean_bond_length_angstrom": 1.71, "formation_energy_ev_per_atom": -1.929, "bulk_modulus_gpa": 124.98, "shear_modulus_gpa": 66.851, "failures": [], "structure_from_the_learned_potential": {"cubic_cell_side_angstrom": 10.549, "positions_angstrom": {"Al": [[1.425, 6.452, 9.556], [2.803, 0.321, 7.47], [10.034, 7.117, 1.496], [9.842, 5.751, 7.058], [7.051, 4.327, 7.255], [5.372, 7.074, 3.188], [7.382, 6.014, 10.321], [3.257, 5.786, 1.85], [5.87, 9.573, 6.036]], "B": [[8.659, 0.59, 9.963], [3.481, 4.927, 9.546], [2.509, 9.14, 9.553], [3.402, 2.708, 8.362], [4.612, 1.011, 2.206]], "N": [[4.002, 1.315, 0.927], [2.312, 0.021, 9.403], [10.117, 7.619, 7.162], [8.951, 9.96, 6.713], [8.912, 3.924, 7.218], [3.79, 0.957, 3.412], [3.853, 3.533, 9.509], [6.066, 5.092, 5.821], [4.047, 1.556, 7.895], [10.234, 3.408, 1.859], [1.517, 8.19, 9.091], [2.576, 5.457, 8.416], [0.624, 4.671, 6.199], [8.615, 6.173, 5.666], [0.026, 8.712, 2.339], [6.937, 7.945, 6.655], [10.335, 1.929, 6.657], [2.32, 7.583, 6.56], [7.06, 5.717, 8.504], [7.016, 6.946, 3.869], [8.087, 9.84, 9.679], [1.344, 1.768, 1.045], [6.208, 7.757, 9.893], [10.347, 3.134, 9.631], [3.697, 5.982, 10.536], [3.952, 9.712, 6.002], [6.361, 0.07, 7.469], [4.777, 5.238, 3.187], [2.394, 9.098, 4.043], [8.633, 1.318, 8.721], [3.404, 5.141, 6.09], [9.22, 8.357, 4.551]], "O": [[6.4, 5.834, 1.208], [8.483, 0.022, 3.073], [2.231, 2.992, 7.666], [2.09, 7.098, 2.222], [7.508, 4.028, 2.779], [6.274, 9.732, 4.309], [9.454, 5.907, 2.88], [6.345, 2.792, 7.326], [4.325, 3.144, 4.789], [4.713, 7.144, 7.776], [2.326, 9.797, 1.444], [1.786, 2.903, 3.697], [5.5, 3.418, 1.208], [2.51, 1.184, 5.472], [4.597, 7.67, 1.736], [8.556, 7.441, 0.464], [10.46, 5.654, 8.774], [5.985, 1.806, 9.687], [5.976, 0.863, 2.315], [0.412, 5.924, 0.461], [6.927, 9.143, 1.644], [10.548, 0.092, 4.575], [1.121, 10.008, 6.957], [9.229, 1.034, 0.563], [2.353, 4.318, 1.67], [4.429, 7.386, 4.699], [8.579, 4.814, 0.14], [3.732, 8.696, 10.014], [9.452, 3.552, 4.387]], "Si": [[1.761, 8.673, 2.477], [7.947, 10.467, 8.0], [10.028, 4.772, 10.081], [2.078, 4.432, 6.952], [3.397, 6.433, 7.215], [4.646, 4.737, 4.959], [9.114, 4.135, 2.917], [10.011, 3.467, 5.9], [7.455, 8.684, 0.185], [6.909, 10.217, 2.907], [6.297, 7.17, 8.187], [2.486, 0.589, 0.48], [4.852, 2.523, 0.043], [6.088, 4.577, 2.147], [3.224, 10.47, 4.602], [8.685, 6.828, 4.082], [5.719, 1.537, 8.066], [10.324, 2.23, 0.561], [9.727, 9.622, 3.555], [8.855, 8.262, 6.252], [3.214, 8.257, 5.292], [10.334, 0.296, 6.183], [1.414, 3.134, 2.124], [6.916, 6.479, 5.521], [4.587, 7.495, 0.108], [3.111, 2.242, 4.321], [1.027, 8.35, 7.467], [9.563, 2.584, 8.149]]}}, "structure_relaxed_by_dft": {"cubic_cell_side_angstrom": 10.537, "positions_angstrom": {"Al": [[1.428, 6.44, 9.561], [2.804, 0.332, 7.438], [10.045, 7.114, 1.493], [9.84, 5.743, 7.051], [7.054, 4.322, 7.249], [5.364, 7.068, 3.189], [7.37, 6.006, 10.314], [3.244, 5.788, 1.846], [5.861, 9.558, 6.027]], "B": [[8.649, 0.582, 9.954], [3.478, 4.922, 9.54], [2.508, 9.137, 9.539], [3.411, 2.707, 8.344], [4.605, 1.013, 2.195]], "N": [[4.0, 1.314, 0.917], [2.312, 0.03, 9.381], [10.106, 7.608, 7.156], [8.946, 9.944, 6.696], [8.91, 3.923, 7.211], [3.775, 0.956, 3.398], [3.858, 3.531, 9.496], [6.064, 5.077, 5.815], [4.055, 1.558, 7.886], [10.219, 3.411, 1.858], [1.515, 8.182, 9.091], [2.561, 5.444, 8.409], [0.627, 4.668, 6.174], [8.602, 6.192, 5.674], [0.024, 8.723, 2.322], [6.915, 7.944, 6.65], [10.319, 1.923, 6.646], [2.311, 7.573, 6.555], [7.043, 5.711, 8.498], [7.007, 6.919, 3.863], [8.079, 9.819, 9.666], [1.337, 1.765, 1.046], [6.201, 7.751, 9.89], [10.329, 3.129, 9.623], [3.688, 5.986, 10.525], [3.942, 9.696, 5.999], [6.358, 0.063, 7.458], [4.768, 5.227, 3.19], [2.395, 9.083, 4.034], [8.635, 1.304, 8.708], [3.404, 5.133, 6.087], [9.218, 8.348, 4.531]], "O": [[6.383, 5.833, 1.212], [8.466, 0.042, 3.093], [2.23, 2.981, 7.644], [2.066, 7.091, 2.203], [7.49, 4.021, 2.779], [6.249, 9.709, 4.3], [9.445, 5.901, 2.877], [6.355, 2.784, 7.31], [4.318, 3.134, 4.791], [4.699, 7.127, 7.782], [2.334, 9.788, 1.437], [1.776, 2.908, 3.699], [5.496, 3.41, 1.212], [2.512, 1.182, 5.473], [4.58, 7.666, 1.746], [8.556, 7.427, 0.471], [10.445, 5.648, 8.765], [6.001, 1.81, 9.675], [5.972, 0.87, 2.313], [0.411, 5.903, 0.467], [6.936, 9.125, 1.655], [0.013, 0.096, 4.562], [1.121, 9.996, 6.945], [9.203, 1.033, 0.576], [2.368, 4.306, 1.666], [4.422, 7.365, 4.699], [8.56, 4.8, 0.147], [3.741, 8.707, 10.002], [9.426, 3.555, 4.386]], "Si": [[1.752, 8.674, 2.469], [7.946, 10.446, 7.986], [10.011, 4.761, 10.07], [2.072, 4.422, 6.938], [3.382, 6.423, 7.214], [4.641, 4.727, 4.958], [9.096, 4.134, 2.912], [10.004, 3.458, 5.891], [7.452, 8.668, 0.19], [6.897, 10.213, 2.907], [6.285, 7.164, 8.18], [2.485, 0.594, 0.473], [4.854, 2.518, 0.038], [6.071, 4.572, 2.149], [3.225, 10.454, 4.592], [8.673, 6.821, 4.078], [5.725, 1.532, 8.055], [10.304, 2.222, 0.566], [9.718, 9.622, 3.545], [8.846, 8.241, 6.235], [3.204, 8.239, 5.286], [10.33, 0.292, 6.171], [1.412, 3.133, 2.12], [6.9, 6.472, 5.518], [4.578, 7.497, 0.113], [3.103, 2.237, 4.311], [1.023, 8.342, 7.467], [9.553, 2.577, 8.139]]}}, "run_times": ["melt and quench on the learned potential PET-MAD-S 1.6 (with VASP's single points, to correct its pressure), 6 runs (98 to 103 atoms): 6,267 to 7,781 s each on 4 vCPUs (AMD EPYC).", "r²SCAN+rVV10 relaxation in VASP, 6 runs (98 to 103 atoms): 203 to 664 s each on 16 vCPUs (AMD EPYC, Intel Xeon).", "r²SCAN response to a field in VASP, 4 runs (98 to 100 atoms): 437 to 1,081 s each on 16 vCPUs (AMD EPYC, Intel Xeon).", "r²SCAN+rVV10 force constants in VASP, 4 runs (98 to 100 atoms): 645 to 1,081 s each on 16 vCPUs (AMD EPYC).", "r²SCAN+rVV10 elastic constants in VASP, 6 runs (98 to 103 atoms): 581 to 1,030 s each on 16 vCPUs (AMD EPYC, Intel Xeon).", "HSE06 levels in VASP, 4 runs (98 to 100 atoms): 125 to 194 s each on 16 vCPUs (AMD EPYC).", "r²SCAN optical spectrum in VASP, 4 runs (98 to 100 atoms): 457 to 565 s each on 16 vCPUs (AMD EPYC)."]}